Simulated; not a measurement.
{"step": "Ge• + H₂ → Ge–H + H", "site": "a dangling bond on Ge, backed by three Ge", "place": "1.1 Å into the Ge from interface 2, Ge(001) under SiO₂", "stack": "SiO₂ on Ge(001)", "series": ["a molecule that passivates one dangling bond and frees an H atom (at H99, a dangling bond on Ge, backed by three Ge) in a stack of SiO₂ on Ge(001), by the molecule", "the step X• + H₂ → X–H + H (X is the site's own atom), at the dangling bonds in a stack of SiO₂ on Ge(001)"], "model": "The clean cell has 201 atoms and is 11.4 × 11.4 Å in the plane. It repeats 17 Å of Ge and 12 Å of amorphous SiO₂, with no vacuum. In the plane the Ge has r²SCAN's lattice constant (a = 5.677 Å). The film is one small, fully bonded network of about 2.2 g/cm³, which stands in for the glass. The channel's atoms with one, two and three bonds to O number 2, 5 and 0 at interface 1, and 2, 6 and 0 at interface 2. The cell is one of 48 networks that were annealed by switching bonds under a model of springs, with four H atoms on chosen sorts of site. The learned potential PET-MAD relaxed the lowest, and r²SCAN chose among eight for a low energy, a clean gap, a small field in the channel and a usual density. The cell was aged until 47 anneals and pushes with PET-MAD proposed nothing that r²SCAN put 0.01 eV lower. r²SCAN then relaxed its atoms and its period. A real interface has many local structures, and this is only one.", "method": "Plane-wave PAW DFT in our DFT code, with waves that fade out about a cutoff of 510 eV and end at 561, the one k-point (¼, ¼, ¼) and 0.01 eV of Gaussian smearing. A model of springs sketched routes for this step, with its possible partners and the sides from which they meet. PET-MAD and another learned potential followed those, and proposed 3 routes. The meta-GGA r²SCAN took a single point at each one's top, and relaxed the ends of each, with all atoms free in a fixed lattice. It ran a climbing-image nudged elastic band of five inner images on 2 of them, and the one with about the lowest top is given, with a preference for the named bonds and for low ends. The screened hybrid HSE06 then relaxed that route's ends and band again. The values in the double range-separated hybrid HISS and the long-range corrected hybrid LC-ωPBE are single points on HSE06's structures. The values in r²SCAN+rVV10 and the GGA RPBE are single points on r²SCAN's structures. The periodic images of each stage's fitted dipole are removed by this study's own model of layered dielectrics. Every functional's start, top and end were solved with a search for lower electronic states. This is one step at one site of one model, and another mechanism can be lower. The energies have no vibrations, tunnelling or temperature.", "known_errors": "Against 10 measured activation energies of H₂'s reaction with dangling bonds and of the H's loss, with zero-point terms, HSE06 was 0.35 eV off on average (16% of their size). That missed our marks, but beat predicting no change between like cases. The others' mean misses were: HISS 0.36 eV (17%), r²SCAN 0.39 eV (18%). At the Si and Ge of a channel, its barriers counted from H₂ in the gas were on average 0.33 eV too low (21%), and its energies to free an H atom 0.48 eV too high (18%). Some of the measured barriers count from H₂ dissolved in the oxide, which could move that first error by 0.1 eV (6%) either way. Those are all in Si, SiGe, SiC or SiO₂, and no other material's, passivant's or step's energy was checked. In 162 cases drawn at random, a wider search from another seed found a top over 0.1 eV lower in r²SCAN for 11, by up to 1.05 eV (65% of its barrier). In 124 cases, VASP's r²SCAN barrier on the same structures differed by 0.01 eV on average (0.9%). A site alone was relaxed once from the clean stack's structure, with no search for lower forms. ", "notes": ["In r²SCAN the end reacted as it relaxed, so it was relaxed again with H202–H203 held apart, at about a learned potential's distance. It is no minimum, and energies that count from it depend on that distance.", "In r²SCAN the program warned that the band's barrier is doubtful.", "In r²SCAN no point of the path is higher than its end, which stands for the top."], "conventions": "The reaction energy is the end's less the start's. Each is this route's own local minimum, with the reactants or the products side by side, and their lowest form can lie well under it. Atoms keep their numbers in the clean stack, but for added ones and the site's own H, which follow those, and z runs across the layers. Each near atom is given in one periodic image, so a bond may cross the cell's edge. An IAO charge is an atom's charge in our DFT code's intrinsic atomic orbitals.", "bonds_in_HSE06": {"broken": ["H202–H203"], "formed": ["Ge2–H202"]}, "barrier_eV": {"HSE06": 1.49, "HISS": 1.4, "LC-ωPBE": 1.28, "r²SCAN": 1.53, "r²SCAN+rVV10": 1.51, "RPBE": 1.81}, "reverse_barrier_eV": {"HSE06": 0.03, "HISS": 0.05, "LC-ωPBE": 0.09, "r²SCAN": 0.0, "r²SCAN+rVV10": 0.0, "RPBE": 0.0}, "reaction_energy_eV": {"HSE06": 1.46, "HISS": 1.35, "LC-ωPBE": 1.19, "r²SCAN": 1.53, "r²SCAN+rVV10": 1.51, "RPBE": 1.81}, "eV over the neutral dangling bond alone and H₂ in the gas": {"start": {"HSE06": -0.03, "HISS": -0.03, "LC-ωPBE": -0.01, "r²SCAN": -0.04, "r²SCAN+rVV10": -0.12, "RPBE": 0.02}, "top": {"HSE06": 1.47, "HISS": 1.37, "LC-ωPBE": 1.27, "r²SCAN": 1.49, "r²SCAN+rVV10": 1.39, "RPBE": 1.84}, "end": {"HSE06": 1.43, "HISS": 1.32, "LC-ωPBE": 1.18, "r²SCAN": 1.49, "r²SCAN+rVV10": 1.39, "RPBE": 1.84}}, "eV over the neutral passivated site alone and a free H atom": {"start": {"HSE06": -1.47, "HISS": -1.35, "LC-ωPBE": -1.19, "r²SCAN": -1.6, "r²SCAN+rVV10": -1.65, "RPBE": -1.75}, "top": {"HSE06": 0.03, "HISS": 0.04, "LC-ωPBE": 0.09, "r²SCAN": -0.07, "r²SCAN+rVV10": -0.14, "RPBE": 0.07}, "end": {"HSE06": -0.01, "HISS": -0.01, "LC-ωPBE": 0.01, "r²SCAN": -0.07, "r²SCAN+rVV10": -0.14, "RPBE": 0.07}}, "reaction_energy_between_the_separated_parts_eV": {"HSE06": 1.44, "HISS": 1.32, "LC-ωPBE": 1.18, "r²SCAN": 1.56, "r²SCAN+rVV10": 1.53, "RPBE": 1.77}, "agreement_of_the_functionals": {"spread_of_the_barrier": "0.53 eV, or 36% of HSE06's barrier", "all_give_the_reaction_energy_one_sign": true}, "paths": {"HSE06": {"distance_along_it_angstrom": [0.0, 1.0, 2.1, 3.38, 4.25, 4.82, 5.82], "uncorrected_energy_eV": [0.0, 0.01, 0.01, 0.16, 1.49, 1.47, 1.46], "lengths_angstrom": {"Ge2–H202": [3.7, 3.64, 3.31, 2.38, 1.54, 1.52, 1.52], "H202–H203": [0.75, 0.74, 0.75, 0.75, 1.7, 2.34, 2.83]}}, "r²SCAN": {"distance_along_it_angstrom": [0.0, 0.47, 1.48, 2.28, 3.22, 3.99, 4.73], "uncorrected_energy_eV": [0.0, 0.0, 0.02, 0.05, 0.25, 1.51, 1.53], "lengths_angstrom": {"Ge2–H202": [3.65, 3.47, 3.23, 2.8, 2.18, 1.54, 1.52], "H202–H203": [0.74, 0.75, 0.74, 0.74, 0.75, 1.8, 2.62]}}}, "hydrogen's_vibrations_in_r²SCAN": {"moving_atoms_with_all_others_held": ["H202", "H203"], "harmonic_modes_per_cm": {"start": [61, 101, 124, 155, 245, 4389], "top": [83, 116, 170, 518, 540, 2130], "end": [83, 116, 170, 518, 540, 2130], "H₂ in the gas": [4437]}, "zero_point_energy_to_add_eV": {"barrier": {"H": -0.094, "D": -0.067}, "top_over_H₂_in_the_gas": {"H": -0.05, "D": -0.04}, "reverse_barrier": {"H": 0.0, "D": 0.0}, "reaction_energy": {"H": -0.094, "D": -0.067}}}, "rates": {"about": "Estimates as (kT/h) exp(−barrier/kT), with any zero-point term above, and with no entropy or tunnelling. They are for atoms that already lie as at that end, so the supply of a reactant isn't in them. A barrier under 0.15 eV has none, nor has a path with no top between its ends, or an end that is held or that lies over a dip. The isotope ratio is from the harmonic partition functions of the modes above. An error of 0.1 eV is a factor of 18 at 125 °C, and of 6 at 400 °C.", "forward at 125 °C": {"log10_per_second": {"HSE06": -4.8, "HISS": -3.6, "LC-ωPBE": -2.1}, "spread_in_decades": 2.7}, "forward at 400 °C": {"log10_per_second": {"HSE06": 2.7, "HISS": 3.4, "LC-ωPBE": 4.3}, "spread_in_decades": 1.6}}, "electrons_in_HSE06": {"gap of Ge, eV": 0.67, "start": {"iao_charges": {"H202": 0.0, "H203": 0.0, "Ge2": 0.09}, "hirshfeld_spins": {"Ge2": 0.5}, "localised orbitals over the valence edge of Ge": [{"eV": -0.71, "spin": "up", "filling": 1.0, "largest_shares": {"Ge2": 0.21, "Ge12": 0.06, "Ge17": 0.04, "Ge13": 0.04}}, {"eV": 0.38, "spin": "down", "filling": 0.0, "largest_shares": {"Ge2": 0.33, "Ge12": 0.07, "Ge1": 0.06, "Ge13": 0.05}}]}, "top": {"iao_charges": {"H202": -0.01, "H203": 0.02, "Ge2": 0.1}, "hirshfeld_spins": {"H203": 0.79}}, "end": {"iao_charges": {"H202": 0.01, "H203": 0.01, "Ge2": 0.09}, "hirshfeld_spins": {"H203": 0.92}, "localised orbitals over the valence edge of Ge": [{"eV": -2.99, "spin": "up", "filling": 1.0, "largest_shares": {"H203": 0.32}}]}}, "ends_in_HSE06": {"start": [{"atom": "H202", "bonds_angstrom": {"H203": 0.746}}, {"atom": "H203", "bonds_angstrom": {"H202": 0.746}}, {"atom": "Ge2", "bonds_angstrom": {"Ge13": 2.453, "Ge12": 2.459, "Ge1": 2.502}, "bond_angles_degrees": [99.5, 104.1, 104.9]}], "end": [{"atom": "H202", "bonds_angstrom": {"Ge2": 1.522}}, {"atom": "H203", "bonds_angstrom": {}}, {"atom": "Ge2", "bonds_angstrom": {"H202": 1.522, "Ge12": 2.438, "Ge13": 2.44, "Ge1": 2.471}, "bond_angles_degrees": [100.9, 105.7, 106.0, 110.3, 115.3, 117.0]}]}, "near_atoms_in_HSE06_angstrom": {"start": {"H203": [-1.09, -0.83, -0.46], "H202": [-1.07, -0.09, -0.38], "O156": [2.76, -0.83, 0.16], "Ge2": [0.38, -0.95, 2.91], "O187": [-1.18, 2.65, 1.69], "O165": [2.7, 1.49, 1.38], "Si116": [3.29, 0.71, 0.08], "O162": [1.89, -1.53, -2.57], "O151": [0.66, 0.57, -3.56], "O191": [-1.55, -3.42, 1.34], "Si105": [1.03, -0.99, -3.8], "O155": [-3.33, 1.03, 2.31], "O182": [-1.46, 2.3, -3.22], "Si122": [3.64, -2.21, 0.05], "Ge1": [-1.28, -2.82, 3.0], "O159": [-0.35, -1.83, -3.92], "Ge12": [-0.57, 0.81, 4.34], "O143": [-4.37, -0.12, -1.29], "O142": [-4.65, -1.02, 1.23], "O148": [3.97, -2.8, 1.5], "Ge13": [2.16, -1.93, 4.29], "Ge9": [-3.24, -1.94, 4.2], "Ge17": [-1.96, -0.56, 5.78], "Ge18": [0.91, -3.41, 5.8]}, "top, those over 0.1 Å from the start": {"H203": [0.0, 0.0, 0.0], "H202": [0.58, -0.59, 1.49]}, "end, those over 0.1 Å from the start": {"H203": [-1.13, -0.39, -0.61], "H202": [0.71, -0.63, 1.54]}}, "other_routes_in_r²SCAN": ["Its top lies 0.01 eV over the given one's, and in it Ge2–Ge13 also breaks."], "run_times": ["r²SCAN relaxation in our DFT code (201 atoms): 65 s on 16 vCPUs (AMD EPYC).", "r²SCAN single point with a search for lower states in our DFT code, 4 runs (200 to 202 atoms): 143 to 412 s each on 16 vCPUs (AMD EPYC, Intel Xeon).", "sketches of the reaction's routes from a model of springs: 3 s on 2 vCPUs (AMD EPYC).", "searches for saddles and their ends with a learned potential, and not DFT (202 atoms): 33 s on one shared H100.", "r²SCAN single point in our DFT code, 3 runs (202 atoms): 85 to 223 s each on 16 vCPUs (AMD EPYC, Intel Xeon, Intel Xeon 6975P-C).", "r²SCAN relaxation of a reaction's end in our DFT code, 8 runs (200 to 202 atoms): 205 to 2,128 s each on 16 vCPUs (AMD EPYC, Intel Xeon).", "search of the reaction's routes with the learned potential PET-MAD (202 atoms): 746 s on 16 vCPUs (AMD EPYC).", "r²SCAN elastic band in our DFT code, 2 runs (202 atoms): 1,801 to 5,526 s each on 32 vCPUs (Intel Xeon).", "HSE06 relaxation in our DFT code (201 atoms): 404 s on 16 vCPUs (AMD EPYC).", "HSE06 single point with a search for lower states in our DFT code (201 atoms): 45 s on one H200.", "HSE06 relaxation of a reaction's end in our DFT code, 2 runs (200 to 202 atoms): 579 to 2,724 s each on 32 vCPUs (AMD EPYC 9755, Intel Xeon).", "HSE06 relaxation of a reaction's end in our DFT code (202 atoms): 35 s on one H100.", "HSE06 elastic band in our DFT code (202 atoms): 246 s on one H100.", "HSE06 single point with a search for lower states in our DFT code, 4 runs (200 to 202 atoms): 42 to 47 s each on one H100.", "HISS single point with a search for lower states in our DFT code, 2 runs (200 to 202 atoms): 57 to 82 s each on one H100.", "HISS single point with a search for lower states in our DFT code (201 atoms): 64 s on one H200.", "HISS single point with a search for lower states in our DFT code, 2 runs (202 atoms): 906 to 1,658 s each on 32 vCPUs (AMD EPYC, AMD EPYC 9755).", "RPBE single point with a search for lower states in our DFT code, 4 runs (200 to 202 atoms): 206 to 370 s each on 16 vCPUs (AMD EPYC, Intel Xeon).", "r²SCAN+rVV10 single point with a search for lower states in our DFT code, 4 runs (200 to 202 atoms): 359 to 469 s each on 16 vCPUs (AMD EPYC 9755, Intel Xeon).", "LC-ωPBE single point with a search for lower states in our DFT code, 5 runs (200 to 202 atoms): 75 to 97 s each on one H100.", "r²SCAN displacements of hydrogen in our DFT code, 2 runs (202 atoms): 1,454 to 3,140 s each on 16 vCPUs (AMD EPYC 9755, Intel Xeon)."]}